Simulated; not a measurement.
{"formula": "ZrCl4", "space_group": "P2/c", "property": "relaxed structure and ground state", "method": {"name": "r²SCANh", "program": "dft", "in_general": "The crystal is relaxed with density functional theory in a plane-wave PAW code, using r²SCANh, a hybrid of r²SCAN with a tenth of exact exchange, with spin. DFT starts from a learned potential's guess (PET-MAD or PET-OMat) where that lies near the starting structure, and from the starting structure too where the guess goes far. A few collinear magnetic orders are tried wherever a moment survives, and the relaxation keeps the starting symmetry unless such an order lowers it. All this is at 0 K, for perfectly ordered crystals, without zero-point energy, spin–orbit coupling, a Hubbard U or long-range dispersion forces. Here r²SCAN relaxes each crystal first and searches its magnetic orders. r²SCANh then relaxes it again on a coarser k-mesh, and its energy is corrected to the usual mesh by the change that r²SCAN shows between the two. That leaves an error of about 2 meV per atom in an insulator, and up to 20 in a metal. Where both functionals give a crystal no moments and a gap of over 0.15 eV, and r²SCAN shows that the coarser mesh displaces its structure, that is corrected in the same way.", "caveats": ["A structure of 1931 has it as cubic. This is the accepted monoclinic one, with chains of octahedra."]}, "structure": {"cell": {"a": 6.512, "b": 7.617, "c": 6.28, "beta": 108.28}, "sites": [["Zr", "2e", 0, 0.1615, 0.25], ["Cl", "4g", 0.2208, 0.1047, 0.9952], ["Cl", "4g", 0.2497, 0.3562, 0.4739]], "relaxed_in": "r²SCANh", "starting_structure": "a measured one from the Crystallography Open Database", "before_relaxation": {"space_group": "P2/c", "cell": {"a": 6.361, "b": 7.407, "c": 6.256, "beta": 109.3}, "sites": [["Zr", "2e", 0, 0.1641, 0.25], ["Cl", "4g", 0.2263, 0.1076, 0.9978], ["Cl", "4g", 0.2552, 0.3629, 0.4795]]}}, "values": {"volume_Å3_per_atom": 29.58, "density_g_per_cm3": 2.62, "formation_energy_eV_per_atom": -2.123, "band_gap_eV": 4.86, "least_direct_gap_eV": 4.88, "magnetic_order": "none"}, "measured": ["Measured at an unlisted temperature: a = 6.361 Å, b = 7.407 Å, c = 6.256 Å and β = 109.30° (Krebs, Zeitschrift für anorganische und allgemeine Chemie 378, 263, 1970; COD 1537550). The relaxed volume is 6.3% larger. In the measured cell, the relaxed fractional coordinates put every atom within 0.07 Å of its measured place."], "notes_on_the_results": {"notes": ["Relaxed ZrCl₄: space group P2/c, 10 atoms in the primitive cell, 29.58 Å³ per atom, 2.62 g/cm³", "Neighbours: Zr has 6 Cl (2 at 2.32, 2 at 2.50 and 2 at 2.68 Å) [ZrCl₆ octahedron, uneven bonds, angles 79 to 101°]. Cl1 has 2 Zr at 2.50 and 2.68 Å (101° apart). Cl2 has 1 Zr at 2.32 Å. The shortest Zr–Zr distance is 3.99 Å.", "The strongest bonds, judged by their lengths, form chains, and the shortest contact between those is Cl–Cl at 3.83 Å.", "Formation energy: −2.123 eV per atom, from ω-Zr (space group P6/mmm; r²SCANh puts this form 13 meV per atom lower than hcp Zr) and Cl₂ molecules.", "Magnetism: no moments.", "r²SCAN had relaxed the crystal to 29.51 Å³ per atom.", "Band gap (r²SCANh): 4.86 eV, indirect, from Γ to the zone-boundary point k = (0.5, 0.5, 0). The least direct gap is 4.88 eV, at a point near k = (0.33, 0, −0.42). On this structure r²SCAN's gap is 4.10 eV, and its least direct gap is 4.13 eV. Here k is in the reciprocal axes of the conventional cell."]}, "run_times": {"this_calculation": ["r²SCAN single point, 3 runs (10 atoms): from 8 s (36 k-points, spin-polarised) to 21 s (144 k-points) on 4 vCPUs, summing to 37 s.", "r²SCAN relaxation (10 atoms, 36 k-points, 8 steps): 11 s on 4 vCPUs (AMD EPYC).", "r²SCAN relaxation (10 atoms, 144 k-points, 2 steps): 6 s on 16 vCPUs (AMD EPYC).", "r²SCANh relaxation (10 atoms, 12 k-points, 7 steps): 18 s on 16 vCPUs (AMD EPYC).", "r²SCAN single point with band energies (10 atoms, 36 k-points, bands at 86 k-points): 8 s on 16 vCPUs (Intel Xeon).", "r²SCAN single point with band energies, 2 runs (10 atoms, 36 k-points): 5 s (bands at 10 k-points) and 7 s (bands at 36 k-points) on 4 vCPUs (AMD EPYC).", "r²SCANh single point with band energies (10 atoms, 20 k-points, bands at 4 k-points): 11 s on 16 vCPUs (AMD EPYC).", "Together these used 15 vCPU-minutes."]}}